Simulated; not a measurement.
{"formula": "AgH4Te", "space_group": "C2/m", "property": "effective masses", "method": {"name": "r²SCAN+rVV10 without spin–orbit coupling or phonons, as the bare bands' conductivity masses, averaged over each edge's carriers at 300 K", "program": "The DFT code and BoltzTraP2 26.3.1"}, "notes": ["The layers lie in the ab plane.", "A carrier's mass is the harmonic mean over directions.", "The distance to the next band is the least at one k-point, among the states within 0.1 eV of the edge.", "Spin–orbit coupling on its heavy atoms can change the masses markedly.", "Coordinates of k are in the reciprocal axes of the conventional cell.", "The remaining notes are on the crystal's structure and ground state.", "r²SCAN+rVV10 puts Cu's and Ag's filled d levels too high, so such a compound's gap is typically 0.6 to 1.1 eV too narrow, and can close."], "caution": "Some of these results are doubtful; see the notes after them.", "values": {"electron_mass_mₑ": 1.1, "electron_masses_by_direction_mₑ": {"at 10° from a": 0.53, "along b": 1.7, "at 10° from the normal to the ab plane": 4.3}, "electron_mass_within_layers_mₑ": 0.82, "electron_density_of_states_mass_mₑ": 1.6, "effective_density_of_conduction_states_at_300_K_per_cm3": 5.1e+19, "conduction_bottom_at": "zone-boundary point k = (0, 0, 0.5)", "distance_to_the_next_conduction_band_eV": 0.9, "hole_mass_mₑ": 0.42, "hole_masses_by_direction_mₑ": {"along b": 0.19, "along a": 0.57, "normal to the ab plane": 8.5}, "hole_mass_within_layers_mₑ": 0.29, "hole_density_of_states_mass_mₑ": 0.84, "effective_density_of_valence_states_at_300_K_per_cm3": 1.9e+19, "valence_top_at": "zone-boundary point k = (1, 0, 0)", "distance_to_the_next_valence_band_eV": 0.55}, "structure": {"cell": {"a": 11.56, "b": 4.782, "c": 8.001, "beta": 122.02}, "sites": [["Ag", "4i", 0.1746, 0, 0.4523], ["H", "4i", 0.1129, 0, 0.0189], ["H", "4i", 0.158, 0, 0.129], ["H", "4i", 0.2065, 0, 0.7889], ["H", "4i", 0.2699, 0, 0.8899], ["Te", "4i", 0.473, 0, 0.6493]], "relaxed_in": "r²SCAN+rVV10", "starting_structure": "a calculated one from the Alexandria database"}, "ground_state": {"method": "r²SCAN+rVV10", "program": "dft", "energy_above_hull_meV_per_atom": 68, "magnetic_order": "none"}, "notes_on_the_results": {"notes": ["The gap of these bands, 0.20 eV, is well under HSE06's with spin–orbit coupling, 0.76, so a light band's mass is probably too light.", "The remaining notes are on the crystal's structure and ground state.", "The crystal's relaxation began in space group P-1 with 12 atoms in the primitive cell, and ended within 0.03 Å of the higher symmetry of space group C2/m."], "on_the_method": {"known_error": "These bands' gap is far from HSE06's, which our tests don't cover, and a light band's mass can then be off by a factor of two or more."}}, "run_times": {"this_property": ["r²SCAN+rVV10 single point with band energies, 5 runs (12 atoms, 140 k-points): from 7 s (bands at 158 k-points) to 16 s (bands at 291 k-points) on 16 vCPUs (Intel Xeon), summing to 52 s.", "BoltzTraP2, band interpolation and Boltzmann transport (12 atoms, 2 bands, 679 irreducible k-points): 12 s on 4 vCPUs (Intel Xeon).", "Together these used 15 vCPU-minutes."]}}